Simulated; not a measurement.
{"material": "amorphous Sn₄₇Ga₄₅Zn₈ oxide", "nominal_atomic_percent": {"Ga": 16.7, "O": 62.89, "Sn": 17.44, "Zn": 2.97}, "how_its_cells_were_made": "The learned potential PET-MAD-S 1.6 cooled 6 melts of about 98 atoms (starting temperature 3200 to 3800 K) at 71 to 220 K/ps, with its pressure corrected to DFT's, to 45% of their starting temperature, and then to 300 K in a few ps. VASP, in r²SCAN+rVV10 without spin, then relaxed each glass's atoms and volume at 0 K. Springs kept the hot anions from pairing. So fast a quench leaves more disorder than a real glass has, and the composition may really crystallise or unmix.", "cell": "Number 1 of 6. One cell's values scatter about the glass's.", "atoms_in_the_cell": {"Ga": 16, "O": 61, "Sn": 17, "Zn": 3}, "structure": {"method": "A learned potential's quench, last relaxed in r²SCAN+rVV10 by our DFT code.", "cubic_cell_side_angstrom": 10.61, "positions_angstrom": {"Ga": [[8.74, 6.9, 2.64], [8.14, 4.05, 1.0], [8.09, 5.21, 6.21], [3.75, 3.05, 4.13], [8.23, 8.05, 7.6], [4.75, 5.26, 6.39], [7.7, 9.72, 1.7], [6.08, 1.86, 7.04], [6.94, 1.79, 3.19], [8.94, 10.58, 9.53], [1.94, 4.28, 1.08], [2.94, 5.95, 3.6], [1.04, 1.83, 9.77], [8.22, 9.66, 4.7], [6.42, 1.42, 10.45], [1.14, 1.11, 4.24]], "O": [[0.96, 10.23, 3.13], [0.84, 5.18, 5.55], [2.8, 1.65, 4.8], [9.16, 6.64, 6.71], [9.96, 9.13, 5.41], [7.41, 8.55, 5.98], [1.78, 7.35, 4.11], [5.26, 0.34, 6.57], [0.25, 0.95, 5.9], [3.04, 5.09, 7.62], [6.64, 8.44, 0.89], [3.31, 8.04, 8.65], [3.09, 9.57, 5.21], [3.62, 4.25, 10.42], [2.12, 2.8, 8.46], [3.87, 10.53, 2.83], [1.77, 10.59, 8.25], [4.25, 10.16, 10.16], [5.57, 2.09, 8.82], [3.3, 3.02, 2.3], [1.21, 8.15, 6.92], [6.8, 3.43, 2.32], [9.25, 10.19, 0.71], [10.6, 2.55, 3.97], [7.8, 2.66, 10.43], [10.11, 3.33, 7.21], [4.88, 3.34, 6.68], [9.19, 9.61, 7.99], [4.41, 7.11, 6.06], [4.24, 5.44, 2.18], [7.06, 10.46, 9.65], [5.18, 5.32, 8.64], [3.71, 4.76, 4.79], [7.9, 1.85, 7.09], [6.14, 9.56, 4.11], [8.67, 8.91, 3.02], [5.39, 2.05, 4.18], [2.18, 8.62, 1.38], [9.15, 4.94, 2.24], [7.62, 4.52, 7.85], [8.63, 7.31, 9.34], [4.87, 2.0, 0.6], [6.43, 5.75, 5.62], [1.75, 5.98, 0.17], [0.77, 3.13, 0.41], [4.31, 7.6, 3.33], [8.18, 0.97, 4.38], [6.43, 7.69, 8.37], [4.57, 7.3, 0.04], [8.68, 4.0, 4.95], [6.93, 6.82, 3.15], [6.88, 0.7, 1.73], [0.67, 5.93, 8.43], [0.55, 8.6, 9.97], [9.69, 6.44, 4.11], [8.99, 4.96, 10.16], [6.49, 5.31, 0.58], [1.76, 0.49, 0.32], [10.0, 1.38, 9.1], [1.51, 4.94, 2.79], [9.95, 7.39, 1.33]], "Sn": [[4.09, 3.38, 8.58], [0.18, 7.21, 5.54], [9.28, 2.21, 5.69], [0.33, 9.95, 7.06], [10.39, 4.55, 3.78], [5.65, 8.89, 9.73], [2.7, 8.98, 3.3], [2.4, 9.48, 9.8], [5.01, 3.8, 1.37], [5.5, 6.95, 1.75], [0.26, 9.24, 1.36], [3.32, 6.19, 9.46], [4.59, 0.23, 4.74], [7.16, 5.82, 9.27], [1.13, 4.37, 7.4], [10.39, 6.54, 10.08], [5.95, 7.64, 4.88]], "Zn": [[3.13, 8.34, 6.71], [8.77, 3.03, 8.71], [3.37, 1.05, 1.37]]}}, "density": {"method": "The volume that VASP's r²SCAN+rVV10 gave after the learned potential's quench.", "known_error": "It was 4% from the measured density (root mean square) in 45 oxide glasses and dense films.", "g_per_cm3": 5.99}, "thermal_conductivity": {"method": "Calculated by the harmonic theory of Allen and Feldman, in r²SCAN+rVV10 without spin, by our plane-wave PAW DFT code. That relaxed the cell's atoms again at its volume, to 0.003 eV/Å, and found its force constants by perturbation theory, at 500 eV and Γ. They were interpolated to 4×4×4 wavevectors, with the long-ranged forces of the Born charges. A mode's diffusivity sums its couplings to the others by the heat flux, and we gave that sum's delta function a Gaussian's standard deviation of 1.1 meV, which is four spacings of the lower half of the modes. The modes have Bose–Einstein statistics, and the structure is frozen at every temperature. Anharmonicity, the long free paths of sound waves, any electrons' heat and a film's interfaces are left out.", "known_error": "It usually reads low, and it failed its check on films. For about 55 bulk oxide glasses at room temperature, it gave a median 0.8 of the measured value, and 0.65 to 1.1 for eight in ten. About a quarter of those were measured as diffusivities, which we multiplied by our own heat capacities. For 19 oxide and nitride films the median was 0.8 too, but that range was 0.5 to 1.6, and it predicted the changes between one laboratory's films no better than assuming none. In–Zn and In–Ga–Zn oxides read 0.45 to 0.75, and no oxide of Hf or Zr could be checked. Other temperatures are nearly unchecked, and the cold values can be much lower still, as Si₃N₄'s was at 100 K.", "at_300_k_w_per_m_k": 0.811, "along_x_y_and_z_at_300_k_w_per_m_k": [0.805, 0.832, 0.796], "by_temperature_w_per_m_k": {"100 K": 0.437, "150 K": 0.587, "200 K": 0.689, "250 K": 0.76, "300 K": 0.811, "400 K": 0.874, "500 K": 0.909, "600 K": 0.93}}, "dielectric_response": {"method": "Perturbation theory in r²SCAN+rVV10 by our DFT code, on a shifted 2×2×2 mesh, with the ions' part from the harmonic modes at Γ. One soft mode can dominate that part in a cell.", "known_error": "These weren't themselves checked against measurements. In 356 oxide cells both constants were a median 2% above those of a method in VASP, whose static constant erred by about 25% against measured oxides. That one was 1.6 to 1.8 times too high for five of nine films with much La or Zr, and only 0.4 to 0.6 of the four highest measured constants, those of Nb₂O₅, SrTa₂O₆, LaLuO₃ and a bismuth borate.", "electronic_dielectric_constant": 3.99, "static_dielectric_constant": 14.6, "mean_born_charges_e": {"Ga": 3.06, "O": -2.02, "Sn": 3.97, "Zn": 2.28}}, "notes_on_the_results": {"remarks": ["1 of the 6 melts showed Bragg peaks at first, and ended amorphous only when cooled again, faster."]}, "run_times": ["r²SCAN+rVV10 relaxation, perturbation theory with a field and Allen–Feldman sums in our DFT code (97 atoms): 527 s on 16 vCPUs (AMD EPYC)."]}